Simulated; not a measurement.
{"formula": "Ag2P3", "space_group": "C2/m", "property": "band gap under pressure", "method": {"name": "r²SCAN, from cells of slightly less and more volume with the shape and atoms relaxed, at 0 K", "program": "dft", "known_error": "In our tests of r²SCAN on nine mostly stiff crystals without moments, the gap's dE/d ln V was on average 1.0 eV from the measured one and its dE/dP 7 meV per GPa, though a soft crystal's error per GPa can be many times that."}, "values": {"gap_slope_with_pressure_meV_per_GPa": -42.3, "gap_slope_with_log_volume_eV": 2.99, "least_direct_gap_slope_with_log_volume_eV": 3.62, "hydrostatic_bulk_modulus_GPa": 70.8}, "structure": {"cell": {"a": 5.984, "b": 14.839, "c": 4.681, "beta": 109.64}, "sites": [["Ag", "4e", 0.25, 0.25, 0], ["Ag", "4h", 0, 0.1007, 0.5], ["P", "4i", 0.32, 0, 0.0256], ["P", "8j", 0.1698, 0.3814, 0.6846]], "relaxed_in": "r²SCAN", "starting_structure": "a calculated one, made by putting other elements into a structure from the Materials Project or the Crystallography Open Database and relaxing it with the learned potential PET-OMat"}, "ground_state": {"method": "r²SCAN", "program": "dft", "energy_above_hull_meV_per_atom": 14, "band_gap_eV": 0.61, "magnetic_order": "none"}, "notes_on_the_results": {"notes": ["With 2% less and more volume (steps of 0.02 in ln V), and the shape and atoms relaxed, the pressure changes by +1.49 and −1.34 GPa, which is a bulk modulus of 70.8 GPa. Each 1% of volume changes a by 0.27%, b by 0.12% and c by 0.46%, and the angles too.", "The r²SCAN gap changes by −59 meV when squeezed and by +60 meV when stretched, so dE/d ln V is 2.99 eV and dE/dP is −42.3 meV per GPa.", "The least direct gap changes by −72 meV when squeezed and by +73 meV when stretched, so its dE/d ln V is 3.62 eV and its dE/dP is −51.1 meV per GPa.", "The remaining notes are on the crystal's structure and ground state.", "At its size, the gap in r²SCAN is typically 20 to 40% too narrow, by our tests, and can be under half the real one."]}, "run_times": {"this_property": ["r²SCAN relaxation in a fixed cell, 7 runs (10 atoms, 240 k-points): from 12 s (1 step) to 19 s (4 steps) on 16 vCPUs (AMD EPYC), summing to 1.7 min.", "r²SCAN single point with band energies, 3 runs (10 atoms): from 14 s (120 k-points, bands at 62 k-points) to 15 s (135 k-points, bands at 66 k-points) on 4 vCPUs (AMD EPYC), summing to 44 s.", "Together these used 30 vCPU-minutes."]}}